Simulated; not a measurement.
{"formula": "RbK2Sn2Br7", "space_group": "Imm2", "property": "electric field gradients and quadrupole couplings", "method": {"name": "r²SCAN+rVV10", "program": "dft", "known_error": "In our tests on 74 crystals, 83 quadrupole couplings of various elements lay typically 10% from the measured ones, and within 25% four times in five, though small ones can be far off."}, "notes": ["The gradients are for atoms at rest. Vzz is the tensor's principal value of largest size. A coupling is the size of eQVzz/h, for the isotope's tabulated quadrupole moment Q (Stone, IAEA, INDC(NDS)-0833, 2021). A site's number counts its element's sites in the structure's order.", "Spin–orbit coupling is left out, which can move the gradients at and beside Sn. In our tests it moved some heavy elements' by next to nothing, and Bi's in Bi₂Se₃ by over half.", "The remaining notes are on the crystal's structure and ground state.", "The gap of a halide in r²SCAN+rVV10 is typically 25 to 35% too narrow, by our tests.", "With spin–orbit coupling a gap in r²SCAN+rVV10 is usually too narrow, so it needn't be nearer the real one than the gap without."], "caution": "Some of these results are doubtful; see the notes after them.", "values": {"sites": {"Rb": {"Vzz_1e21_V_per_m2": -1.04, "asymmetry": 0.13, "isotope": "87Rb", "quadrupole_coupling_size_MHz": 3.35, "highest_NQR_line_MHz": 1.68}, "K": {"Vzz_1e21_V_per_m2": 1.7, "asymmetry": 0.94, "isotope": "39K", "quadrupole_coupling_size_MHz": 2.47, "highest_NQR_line_MHz": 1.41}, "Sn": {"Vzz_1e21_V_per_m2": -10.2, "asymmetry": 0.59}, "Br1": {"Vzz_1e21_V_per_m2": 23.6, "asymmetry": 0.07, "Vzz_axis": "along b", "isotope": "79Br", "quadrupole_coupling_size_MHz": 176, "highest_NQR_line_MHz": 88.1}, "Br2": {"Vzz_1e21_V_per_m2": 24.4, "asymmetry": 0.15, "Vzz_axis": "along a (towards a neighbouring Sn)", "isotope": "79Br", "quadrupole_coupling_size_MHz": 182, "highest_NQR_line_MHz": 91.5}, "Br3": {"Vzz_1e21_V_per_m2": 9.08, "asymmetry": 0.2, "Vzz_axis": "along b (towards a neighbouring Sn)", "isotope": "79Br", "quadrupole_coupling_size_MHz": 67.8, "highest_NQR_line_MHz": 34.1}, "Br4": {"Vzz_1e21_V_per_m2": 27.2, "asymmetry": 0.04, "Vzz_axis": "towards a neighbouring Sn", "isotope": "79Br", "quadrupole_coupling_size_MHz": 203, "highest_NQR_line_MHz": 101}}}, "structure": {"cell": {"a": 6.058, "b": 22.959, "c": 6.344}, "sites": [["Rb", "2a", 0, 0, 0], ["K", "4d", 0, 0.2617, 0.5056], ["Sn", "4d", 0, 0.3806, 0.9514], ["Br", "2b", 0, 0.5, 0.8402], ["Br", "4d", 0, 0.1144, 0.4485], ["Br", "4d", 0, 0.2496, 1.0097], ["Br", "4d", 0, 0.4017, 0.3644]], "relaxed_in": "r²SCAN+rVV10", "starting_structure": "a calculated one from the Alexandria database"}, "ground_state": {"method": "r²SCAN+rVV10", "program": "dft", "energy_above_hull_meV_per_atom": 66, "magnetic_order": "none"}, "notes_on_the_results": {"notes": ["By Löwdin's projections, Br1's p orbital along the axis of Vzz holds 1.62 electrons, and the two across it 1.91 each on average; Br2's p orbital along the axis of Vzz holds 1.65 electrons, and the two across it 1.94 each on average; Br4's p orbital along the axis of Vzz holds 1.61 electrons, and the two across it 1.93 each on average. These counts move charge from anions to cations, so they compare only between sites with like neighbours, and to about 0.03 electron. In our tests such counts followed large changes of a gradient, but not always those of about 10%.", "Where the asymmetry is near 1, Vzz's sign and axis say little.", "The remaining notes are on the crystal's structure and ground state.", "The crystal's relaxation moved far from the starting structure."]}, "run_times": {"this_property": ["r²SCAN+rVV10 single point with electric field gradients (12 atoms, 120 k-points): 59 s on 16 vCPUs (Intel Xeon).", "r²SCAN+rVV10 single point (12 atoms, 120 k-points): 19 s on 16 vCPUs (Intel Xeon).", "Together these used 21 vCPU-minutes."]}}